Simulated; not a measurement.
{"formula": "Y2GaAl3", "space_group": "Pmm2", "property": "electric field gradients and quadrupole couplings", "method": {"name": "r²SCAN", "program": "dft", "known_error": "In our tests on 74 crystals, 83 quadrupole couplings of various elements lay typically 10% from the measured ones, and within 25% four times in five, though small ones can be far off."}, "notes": ["The gradients are for atoms at rest. Vzz is the tensor's principal value of largest size. A coupling is the size of eQVzz/h, for the isotope's tabulated quadrupole moment Q (Stone, IAEA, INDC(NDS)-0833, 2021). A site's number counts its element's sites in the structure's order."], "caution": "Some of these results are doubtful; see the notes after them.", "values": {"sites": {"Y1": {"Vzz_1e21_V_per_m2": -3.44, "asymmetry": 0.09}, "Y2": {"Vzz_1e21_V_per_m2": -3.19, "asymmetry": 0.08}, "Ga": {"Vzz_1e21_V_per_m2": 5.23, "asymmetry": 0.0, "isotope": "69Ga", "quadrupole_coupling_size_MHz": 21.6, "highest_NQR_line_MHz": 10.8}, "Al1": {"Vzz_1e21_V_per_m2": 1.74, "asymmetry": 0.35, "Vzz_axis": "along a", "isotope": "27Al", "quadrupole_coupling_size_MHz": 6.17, "highest_NQR_line_MHz": 1.81}, "Al2": {"Vzz_1e21_V_per_m2": 1.3, "asymmetry": 0.46, "Vzz_axis": "along a", "isotope": "27Al", "quadrupole_coupling_size_MHz": 4.63, "highest_NQR_line_MHz": 1.34}, "Al3": {"Vzz_1e21_V_per_m2": 2.1, "asymmetry": 0.02, "Vzz_axis": "along a", "isotope": "27Al", "quadrupole_coupling_size_MHz": 7.43, "highest_NQR_line_MHz": 2.23}}}, "structure": {"cell": {"a": 3.62, "b": 4.458, "c": 7.725}, "sites": [["Y", "1a", 0, 0, 0], ["Y", "1b", 0, 0.5, 0.4966], ["Ga", "1c", 0.5, 0, 0.3322], ["Al", "1c", 0.5, 0, 0.6628], ["Al", "1d", 0.5, 0.5, 0.1667], ["Al", "1d", 0.5, 0.5, 0.831]], "relaxed_in": "r²SCAN", "starting_structure": "a calculated one from the Alexandria database"}, "ground_state": {"method": "r²SCAN", "program": "dft", "energy_above_hull_meV_per_atom": 35, "magnetic_order": "none"}, "notes_on_the_results": {"notes": ["By Löwdin's projections, Al1's p orbital along the axis of Vzz holds 0.76 electrons, and the two across it 0.77 each on average; Al2's p orbital along the axis of Vzz holds 0.77 electrons, and the two across it 0.75 each on average; Al3's p orbital along the axis of Vzz holds 0.76 electrons, and the two across it 0.79 each on average. These counts move charge from anions to cations, so they compare only between sites with like neighbours, and to about 0.03 electron. In our tests an imbalance of under 0.2 electron followed the gradient poorly.", "At Y1, Y2 and Ga, a coarser mesh of k-points may change the gradient by up to a quarter, or by 0.04 × 10²¹ V/m² where it is small."]}, "run_times": {"this_property": ["r²SCAN single point with electric field gradients (6 atoms, 3,024 k-points): 16 s on 16 vCPUs (AMD EPYC).", "r²SCAN single point with electric field gradients (6 atoms, 1,470 k-points): 27 s on 4 vCPUs (AMD EPYC).", "r²SCAN single point (6 atoms, 720 k-points): 19 s on 4 vCPUs (AMD EPYC).", "Together these used 7.3 vCPU-minutes."]}}